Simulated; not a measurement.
{"formula": "Cs2Ga3(As3O10)(AsO4)2", "space_group": "C2/c", "property": "electric field gradients and quadrupole couplings", "method": {"name": "r²SCAN", "program": "dft", "known_error": "In our tests on 74 crystals, 83 quadrupole couplings of various elements lay typically 10% from the measured ones, and within 25% four times in five, though small ones can be far off."}, "notes": ["The gradients are for atoms at rest. Vzz is the tensor's principal value of largest size. A coupling is the size of eQVzz/h, for the isotope's tabulated quadrupole moment Q (Stone, IAEA, INDC(NDS)-0833, 2021). A site's number counts its element's sites in the structure's order.", "The remaining notes are on the crystal's structure and ground state.", "The gap in r²SCAN is typically 20 to 30% too narrow, by our tests."], "values": {"sites": {"Cs": {"Vzz_1e21_V_per_m2": -11.3, "asymmetry": 0.35, "isotope": "133Cs", "quadrupole_coupling_size_MHz": 0.94, "highest_NQR_line_MHz": 0.199}, "Ga1": {"Vzz_1e21_V_per_m2": -2.99, "asymmetry": 0.65, "isotope": "69Ga", "quadrupole_coupling_size_MHz": 12.4, "highest_NQR_line_MHz": 6.6}, "Ga2": {"Vzz_1e21_V_per_m2": -6.12, "asymmetry": 0.66, "isotope": "69Ga", "quadrupole_coupling_size_MHz": 25.3, "highest_NQR_line_MHz": 13.5}, "As1": {"Vzz_1e21_V_per_m2": -12.0, "asymmetry": 0.46, "Vzz_axis": "at 33° to its shortest bond (to O)", "isotope": "75As", "quadrupole_coupling_size_MHz": 90.4, "highest_NQR_line_MHz": 46.8}, "As2": {"Vzz_1e21_V_per_m2": 15.0, "asymmetry": 0.17, "Vzz_axis": "towards a neighbouring O", "isotope": "75As", "quadrupole_coupling_size_MHz": 112, "highest_NQR_line_MHz": 56.5}, "As3": {"Vzz_1e21_V_per_m2": 0.75, "asymmetry": 0.15, "Vzz_axis": "at 40° to its shortest bond (to O)", "isotope": "75As", "quadrupole_coupling_size_MHz": 5.66, "highest_NQR_line_MHz": 2.84}, "O1": {"Vzz_1e21_V_per_m2": 14.8, "asymmetry": 0.26, "isotope": "17O", "quadrupole_coupling_size_MHz": 9.16, "highest_NQR_line_MHz": 2.71}, "O2": {"Vzz_1e21_V_per_m2": 14.6, "asymmetry": 0.49, "isotope": "17O", "quadrupole_coupling_size_MHz": 9.05, "highest_NQR_line_MHz": 2.6}, "O3": {"Vzz_1e21_V_per_m2": 14.4, "asymmetry": 0.63, "isotope": "17O", "quadrupole_coupling_size_MHz": 8.94, "highest_NQR_line_MHz": 2.52}, "O4": {"Vzz_1e21_V_per_m2": 14.3, "asymmetry": 0.27, "isotope": "17O", "quadrupole_coupling_size_MHz": 8.85, "highest_NQR_line_MHz": 2.62}, "O5": {"Vzz_1e21_V_per_m2": 15.7, "asymmetry": 0.17, "isotope": "17O", "quadrupole_coupling_size_MHz": 9.71, "highest_NQR_line_MHz": 2.89}, "O6": {"Vzz_1e21_V_per_m2": 13.5, "asymmetry": 0.26, "isotope": "17O", "quadrupole_coupling_size_MHz": 8.37, "highest_NQR_line_MHz": 2.48}, "O7": {"Vzz_1e21_V_per_m2": 13.7, "asymmetry": 0.29, "isotope": "17O", "quadrupole_coupling_size_MHz": 8.51, "highest_NQR_line_MHz": 2.51}, "O8": {"Vzz_1e21_V_per_m2": 13.6, "asymmetry": 0.47, "isotope": "17O", "quadrupole_coupling_size_MHz": 8.41, "highest_NQR_line_MHz": 2.43}, "O9": {"Vzz_1e21_V_per_m2": 13.4, "asymmetry": 0.47, "isotope": "17O", "quadrupole_coupling_size_MHz": 8.28, "highest_NQR_line_MHz": 2.39}}}, "structure": {"cell": {"a": 27.188, "b": 5.093, "c": 12.516, "beta": 94.19}, "sites": [["Cs", "8f", 0.1284, 0.0499, 0.3455], ["Ga", "4a", 0, 0, 0], ["Ga", "8f", 0.1987, 0.4323, 0.6143], ["As", "4e", 0, 0.7515, 0.25], ["As", "8f", 0.0693, 0.4978, 0.0847], ["As", "8f", 0.2291, 0.431, 0.8731], ["O", "8f", 0.0218, 0.0788, 0.8552], ["O", "8f", 0.0396, 0.3146, 0.4915], ["O", "8f", 0.0469, 0.4535, 0.715], ["O", "8f", 0.0613, 0.1774, 0.0627], ["O", "8f", 0.1271, 0.408, 0.6095], ["O", "8f", 0.1892, 0.4818, 0.4643], ["O", "8f", 0.1937, 0.4904, 0.2613], ["O", "8f", 0.2148, 0.0739, 0.6186], ["O", "8f", 0.2382, 0.1044, 0.8826]], "relaxed_in": "r²SCAN", "starting_structure": "a calculated one from the Materials Project"}, "ground_state": {"method": "r²SCAN", "program": "dft", "energy_above_hull_meV_per_atom": 0, "magnetic_order": "none"}, "notes_on_the_results": {"notes": ["By Löwdin's projections, As1's p orbital along the axis of Vzz holds 0.66 electrons, and the two across it 0.65 each on average; As2's p orbital along the axis of Vzz holds 0.66 electrons, and the two across it 0.65 each on average; As3's p orbital along the axis of Vzz holds 0.66 electrons, and the two across it 0.66 each on average. These counts move charge from anions to cations, so they compare only between sites with like neighbours, and to about 0.03 electron. In our tests an imbalance of under 0.2 electron followed the gradient poorly."]}, "run_times": {"this_property": ["r²SCAN single point with electric field gradients (56 atoms, 60 k-points): 36 s on 16 vCPUs (AMD EPYC).", "r²SCAN single point (56 atoms, 60 k-points): 88 s on 16 vCPUs (Intel Xeon).", "Together these used 33 vCPU-minutes."]}}